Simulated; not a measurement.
{"formula": "Pb4I3Br5", "space_group": "P3m1", "property": "orbital make-up of the electronic states", "method": {"name": "r²SCAN+rVV10, with Löwdin's projections of the states", "program": "our DFT code", "known_error": "In our tests on 61 crystals, our DFT code and VASP agreed within 0.05 eV on a centre and 1 point on a share nine times in ten, but another choice of orbitals often changes a share by 10 to 60% of itself, and typically moves a centre by 0.1 eV, or by 0.3 for an early metal's d and 0.7 for a metal's p."}, "notes": ["Our DFT code projects the states on free atoms' orbitals, made orthogonal by Löwdin's method, and our own script averages over energy, so counts and shares are approximate.", "A shell's centre is the mean energy of the middle 80% of its filled states, over all its element's atoms, and its marks are the means around their 10% and 90% points. Its count includes its share of the bonds, so a formally empty shell has one too.", "Energies are from the valence-band top, and states are counted down to −17 eV. A shell may have gaps between its marks, so its centre is a mean and needn't be a level. Weight in a distant band can pull a mark far out, and the centre too.", "The shares of the highest filled and the lowest empty state are means over any states that are degenerate with them. Those within 0.3 eV can differ, since a flatter band nearby can outweigh that state.", "The rest of the states lies in shells that aren't named, such as most elements' outer s, or in no orbital, as between the atoms.", "These states are calculated without spin–orbit coupling, which would split Br 4p, I 5p and Pb 6p.", "The remaining notes are on the crystal's structure and ground state.", "Without spin–orbit coupling, the gap in r²SCAN+rVV10 of a halide of Tl or Pb is typically about 10% too narrow.", "With spin–orbit coupling a gap in r²SCAN+rVV10 is usually too narrow, so it needn't be nearer the real one than the gap without."], "structure": {"cell": {"a": 4.474, "c": 26.113}, "sites": [["Pb", "1a", 0, 0, 0], ["Pb", "1a", 0, 0, 0.2559], ["Pb", "1b", "1/3", "2/3", 0.4897], ["Pb", "1b", "1/3", "2/3", 0.745], ["I", "1a", 0, 0, 0.5637], ["I", "1a", 0, 0, 0.8189], ["I", "1b", "1/3", "2/3", 0.074], ["Br", "1b", "1/3", "2/3", 0.3177], ["Br", "1c", "2/3", "1/3", 0.1933], ["Br", "1c", "2/3", "1/3", 0.4278], ["Br", "1c", "2/3", "1/3", 0.6828], ["Br", "1c", "2/3", "1/3", 0.938]], "relaxed_in": "r²SCAN+rVV10", "starting_structure": "a calculated one from the Open Quantum Materials Database"}, "values": {"filled_shells": {"Pb 6s": {"electrons_per_atom": 2.0, "centre_eV": -6.6, "lower_mark_eV": -7.9, "upper_mark_eV": -0.7}, "Pb 6p": {"electrons_per_atom": 1.5, "centre_eV": null, "lower_mark_eV": null, "upper_mark_eV": -1.4}, "I 5p": {"electrons_per_atom": 5.2, "centre_eV": -1.23, "lower_mark_eV": -2.9, "upper_mark_eV": -0.3}, "Br 4p": {"electrons_per_atom": 5.4, "centre_eV": -1.87, "lower_mark_eV": -3.3, "upper_mark_eV": -0.6}}, "shares_within_0.3_eV_of_the_valence_band_top_percent": {"I 5p": 48, "Br 4p": 34, "Pb 6s": 15, "Pb 6p": 2, "the rest": 1}, "shares_within_0.3_eV_of_the_conduction_band_bottom_percent": {"Pb 6p": 84, "Br 4p": 4, "the rest": 12}, "shares_of_the_highest_filled_state_percent": {"I 5p": 48, "Br 4p": 34, "Pb 6s": 15, "Pb 6p": 1, "the rest": 1}, "shares_of_the_lowest_empty_state_percent": {"Pb 6p": 85, "Br 4p": 1, "the rest": 13}}, "ground_state": {"method": "r²SCAN+rVV10", "program": "our DFT code", "energy_above_hull_meV_per_atom": 28, "magnetic_order": "none"}, "notes_on_the_results": {"notes": ["Part of Pb 6p lies far down, among the s bands, which pull its lower mark down to −12.7 eV, and can pull its centre too, which comes out at −3.36 eV, so neither is given as a value."]}, "run_times": {"this_property": ["Our DFT code, r²SCAN+rVV10 single point with density of states (12 atoms, 147 k-points, 588-point k-mesh for the density of states): 62 s on 16 vCPUs (Intel Xeon)."]}}